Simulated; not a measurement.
{"formula": "YAu2", "space_group": "I4/mmm", "property": "core-level shift in X-ray photoemission", "of": {"line": "Au 4f", "reference": "gold, in space group 225"}, "method": {"name": "r²SCAN without spin–orbit coupling, with a core electron lifted to the Fermi level on one atom in a supercell of 27 atoms, and the valence electrons relaxed (ΔSCF). Our own script subtracts the reference crystal's result", "program": "VASP 6.6.1", "known_error": "In our tests on 43 lines of metals it missed the measured shifts by 0.3 eV on average, and Pd's and Pt's in intermetallics were about 0.6 too high."}, "notes": ["A positive shift is a higher binding energy than the reference's. The initial-state part is from the level's depth in the ground state, and the screening part is positive where the hole is screened less well than in the reference. Satellites, vibrations and surfaces are left out.", "The level's depth is from the crystal's own cell, and the screening part from two runs of the supercell with the same settings, with the hole and without. There the hole's atom is a species of its own, and the others may have softer PAW files.", "The reference was calculated at its measured structure."], "structure": {"cell": {"a": 3.727, "c": 9.014}, "sites": [["Y", "2a", 0, 0, 0], ["Au", "4e", 0, 0, 0.3347]], "relaxed_in": "r²SCAN", "starting_structure": "a calculated one from the Materials Project"}, "values": {"binding_energy_from_the_fermi_level_eV": 84.68, "binding_energy_shift_eV": 0.68, "initial_state_part_eV": 0.57, "screening_part_eV": 0.11, "counted_from": "the Fermi level", "reference_counted_from": "the Fermi level"}, "ground_state": {"method": "r²SCAN", "program": "our DFT code", "energy_above_hull_meV_per_atom": 0, "magnetic_order": "none"}, "run_times": {"this_property": ["VASP, r²SCAN ground state with its core levels, 2 runs: 14 s (1 atom, 23×23×23 k-mesh) and 55 s (3 atoms, 3,888 k-points) on 16 vCPUs (AMD EPYC).", "VASP, r²SCAN ΔSCF core-level binding energy from a ground state and a core-hole run, 2 runs (27 atoms): 2.1 min (4×4×4 k-mesh) and 4.4 min (45 k-points) on 16 vCPUs (AMD EPYC).", "Together these used 2.0 vCPU-hours.", "Its runs, timed or not, include those on its reference."]}}